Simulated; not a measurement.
{"formula": "CuAuF5", "space_group": "C2/c", "property": "orbital make-up of the electronic states", "method": {"name": "r²SCAN+U+rVV10 (U = 3 eV on Cu), with Löwdin's projections of the states", "program": "our DFT code", "known_error": "In our tests on eleven compounds of Cr to Ni, VASP's U, which acts on other orbitals than our DFT code's, gave the d states 1 to 9 points more of the valence edge, in one made the lowest empty state another band's, and moved the d states' centre up by up to 0.4 eV and the anion's p down by up to 0.6 in the five where those were compared, while another choice of orbitals often changes a share by 10 to 60% of itself."}, "notes": ["Our DFT code projects the states on free atoms' orbitals, made orthogonal by Löwdin's method, and our own script averages over energy, so counts and shares are approximate.", "A shell's centre is the mean energy of the middle 80% of its filled states, over all its element's atoms, and its marks are the means around their 10% and 90% points. Its count includes its share of the bonds, so a formally empty shell has one too.", "What a shell has below the lowest energy that is counted, as in the 2s bands of N, O and F, is left out, so its count can be short.", "Energies are from the valence-band top, and states are counted down to −12 eV. A shell may have gaps between its marks, so its centre is a mean and needn't be a level. Weight in a distant band can pull a mark far out, and the centre too.", "The U lowers the filled states of the shell that it acts on and raises the empty ones, so these figures depend on its size.", "The shares of the highest filled and the lowest empty state are means over any states that are degenerate with them. Those within 0.3 eV can differ, since a flatter band nearby can outweigh that state.", "The rest of the states lies in shells that aren't named, such as most elements' outer s, or in no orbital, as between the atoms. Most metals' empty p shells aren't projected on, so their neighbours' counts and shares take in part of that weight.", "These states are calculated without spin–orbit coupling, which would split Au 5d.", "The remaining notes are on the crystal's structure and ground state.", "In our tests on five chlorides and bromides, the gap in r²SCAN with a U was up to 1.5 eV too narrow. We have tested no fluoride, whose gap may be several eV too narrow.", "With spin–orbit coupling a gap in r²SCAN+U+rVV10 is usually too narrow, so it needn't be nearer the real one than the gap without.", "r²SCAN+U+rVV10 can choose the wrong magnetic order, or give one to a crystal that really has none.", "Where Cu is beyond divalent, the gap and the moments can be false: r²SCAN with a U gave both to LaCuO₃, whose films are paramagnetic metals (Wang et al., arXiv:2504.07369, 2025)."], "caution": "The crystal's structure or ground state is in some doubt; see the notes after the results.", "values": {"filled_shells": {"Cu 3d": {"electrons_per_atom": 9.1, "centre_eV": -2.92, "lower_mark_eV": -5.3, "upper_mark_eV": -1.1}, "Au 5d": {"electrons_per_atom": 8.6, "centre_eV": -2.78, "lower_mark_eV": -6.1, "upper_mark_eV": -0.3}, "F 2p": {"electrons_per_atom": 5.6, "centre_eV": -3.03, "lower_mark_eV": -5.8, "upper_mark_eV": -0.7}}, "shares_within_0.3_eV_of_the_valence_band_top_percent": {"F 2p": 52, "Au 5d": 38, "Cu 3d": 7, "the rest": 3}, "shares_within_0.3_eV_of_the_conduction_band_bottom_percent": {"Au 5d": 36, "F 2p": 35, "Cu 3d": 23, "the rest": 6}, "shares_of_the_highest_filled_state_percent": {"F 2p": 52, "Au 5d": 44, "Cu 3d": 2, "the rest": 3}, "shares_of_the_lowest_empty_state_percent": {"Au 5d": 36, "F 2p": 33, "Cu 3d": 24, "the rest": 6}}, "structure": {"cell": {"a": 6.682, "b": 7.925, "c": 6.889, "beta": 93.05}, "sites": [["Cu", "4a", 0, 0, 0], ["Au", "4e", 0, 0.3796, 0.25], ["F", "4e", 0, 0.8995, 0.25], ["F", "8f", 0.1287, 0.1936, 0.3918], ["F", "8f", 0.1523, 0.4491, 0.8938]], "relaxed_in": "r²SCAN+U+rVV10 (U = 3 eV on Cu)", "starting_structure": "a calculated one from the Alexandria database"}, "ground_state": {"method": "r²SCAN+U+rVV10", "program": "our DFT code", "energy_above_hull_meV_per_atom": 64, "magnetic_order": "antiferromagnetic"}, "notes_on_the_results": {"notes": ["The remaining notes are on the crystal's structure and ground state.", "Another structure of this formula, a measured one (COD 1510115) in space group P-1, lies 57 meV per atom below the crystal.", "The electrons with a U may settle in several states, and this is the lowest that a search found in this cell."]}, "run_times": {"this_property": ["Our DFT code, r²SCAN+U+rVV10 single point with density of states (14 atoms, 100 k-points, 968-point k-mesh for the density of states, spin-polarised): 99 s on 16 vCPUs (AMD EPYC)."]}}